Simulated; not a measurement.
{"formula": "LiMnPO4", "space_group": "Cmcm", "property": "refractive index and optical absorption", "method": {"name": "r²SCAN+U by independent particles, moved to HSE06's gap, without excitons, local fields, phonons or spin–orbit coupling", "program": "dft", "known_error": "We have no test on magnets, and in our tests on 54 other crystals with direct gaps over 1.2 eV, it missed the refractive index measured below the gap by 3% on average."}, "notes": ["In a magnet one shift for all transitions is crude, and those within an ion's own shell, which colour many such crystals, are missing.", "The onsets share the error of HSE06's gap. We have no test on such salts of divalent manganese, and in our tests on ten ionic halides without moments, to which it gave 4 to 6 eV, HSE06 was 1.1 to 2.6 eV narrower than the measured band gap.", "The remaining notes are on the crystal's structure and ground state.", "In our tests on oxides of divalent Mn or Ni, the gap in r²SCAN with a U was mostly too narrow, by up to 1.8 eV.", "r²SCAN+U can choose the wrong magnetic order, or give one to a crystal that really has none."], "structure": {"cell": {"a": 5.59, "b": 8.386, "c": 6.227}, "sites": [["Li", "4c", 0, 0.3354, 0.25], ["Mn", "4a", 0, 0, 0], ["P", "4c", 0, 0.6459, 0.25], ["O", "8f", 0, 0.2521, 0.5473], ["O", "8g", 0.2214, 0.5316, 0.25]], "relaxed_in": "r²SCAN+U (U = 1.7 eV on Mn)", "starting_structure": "a calculated one from the Materials Cloud three-dimensional crystals database, as copied in the data set Massive Atomic Diversity"}, "values": {"refractive_index_at_long_wavelengths": 1.69, "electronic_permittivity": 2.87, "refractive_index_at_589_nm": 1.71, "refractive_index_at_589_nm_by_polarisation": {"along a": 1.71, "along b": 1.72, "along c": 1.7}, "birefringence_at_long_wavelengths": 0.012, "birefringence_at_589_nm": 0.012, "abbe_number": 65, "onset_of_direct_absorption_at_1_per_μm_eV": 5.98, "onset_above_band_gap_eV": 0.58, "onset_of_direct_absorption_at_10_per_μm_eV": 7.5, "direct_absorption_at_589_nm_per_μm": 0, "efficiency_of_an_ideal_solar_cell_0.5_μm_thick_by_direct_absorption_percent": 0.0}, "measured": ["Measured on LiMnPO4 (lithiophilite, Pnma): refractive index 1.669 (at 589 nm, least principal value).", "Measured on LiMnPO4 (lithiophilite, olivine type, Pnma): refractive index 1.669 (at 589 nm, least principal value, natural mineral).", "Measured on LiMnPO4 (lithiophilite, Pnma): refractive index 1.673 (at 589 nm, middle principal value).", "Measured on LiMnPO4 (Pnma): refractive index 1.663 (at 589 nm, least principal value).", "Measured on LiMnPO4 (Pnma): refractive index 1.668 (at 589 nm, middle principal value).", "Measured on LiMnPO4 (lithiophilite, Pnma): refractive index 1.666 (at 589 nm, middle principal value).", "Measured on LiMnPO4 (lithiophilite, olivine type, Pnma): refractive index 1.673 (at 589 nm, middle principal value, natural mineral).", "Measured on LiMnPO4 (lithiophilite, Pnma): size of the birefringence 0.01 (single crystal, at 589 nm).", "Measured on LiMnPO4 (lithiophilite, Pnma): size of the birefringence 0.014 (at 589 nm, approximate maximum birefringence)."], "ground_state": {"method": "r²SCAN+U", "program": "dft", "energy_above_hull_meV_per_atom": 17, "magnetic_order": "antiferromagnetic"}, "notes_on_the_results": {"notes": ["Every transition is moved up by 1.05 eV, which makes the least direct gap 5.54 eV, as in HSE06. The band gap in HSE06 is 5.41 eV, and without phonons nothing is absorbed between the two.", "The transition across r²SCAN+U's least direct gap, at Γ, is forbidden or nearly so: its Kane energy 2|p|²/m is under 0.01 eV. The first transition at that point whose mean Kane energy is 1 eV or more lies 2.63 eV higher.", "Direct absorption that is under 1 per μm, but can still matter in a thick piece, begins at the least direct gap of 5.54 eV.", "Some polarisation reaches 1 per μm at 5.94 eV, and at 6.16 eV all of them do, a spread of 0.22 eV. By axis, it is first reached at 5.94 eV along a, 6.11 eV along b and 6.16 eV along c.", "Up to 13 eV, the mean ε₂, smoothed, has peaks of 0.28 at 6.2 eV and 3.2 at 12.1 eV.", "The remaining notes are on the crystal's structure and ground state.", "The crystal lies 17 meV per atom above another structure of this formula, a measured one (COD 9011037) in space group Pnma."]}, "run_times": {"this_property": ["HSE06 single point with band energies (14 atoms, 45 k-points, bands at 6 k-points, spin-polarised): 24 s on 16 vCPUs (AMD EPYC).", "r²SCAN+U single point with independent-particle optics, 2 runs (14 atoms, 288 k-points, spin-polarised): 22 s (1 k-point for the optics, 33 empty bands) and 3.6 min (46 empty bands) on 16 vCPUs.", "Together these used 70 vCPU-minutes."]}}